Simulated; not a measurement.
{"formula": "K2CoF5", "space_group": "Pmmm", "property": "Bader charges", "method": {"name": "r²SCAN+U (U = 2.3 eV on Co), with Bader's analysis of the density", "program": "our DFT code", "known_error": "In our tests on over 100 crystals, our DFT code's and VASP's mean charges of an element differed by 0.01 e in the median, and by about 0.3 e at most, in perchlorates, where our DFT code's match a calculation with all the electrons."}, "notes": ["A Bader charge is not an oxidation state: in a salt it's usually smaller, and in an alloy it also counts how the atoms share the space.", "Our own script averages the atoms' charges, and gives any maximum of the density on a bond between two like atoms of a non-metal or metalloid to those atoms.", "The remaining notes are on the crystal's structure and ground state.", "In our tests on five chlorides and bromides, the gap in r²SCAN with a U was up to 1.5 eV too narrow. We have tested no fluoride, whose gap may be several eV too narrow.", "r²SCAN+U can choose the wrong magnetic order, or give one to a crystal that really has none.", "With a U, an order of the d orbitals can distort a crystal far more than it really does."], "values": {"mean_charges_e": {"K": 0.91, "Co": 1.96, "F": -0.76}, "mean_basin_volumes_Å3": {"K": 19.5, "Co": 7.0, "F": 15.4}}, "structure": {"cell": {"a": 3.887, "b": 5.837, "c": 5.928}, "sites": [["K", "1a", 0, 0, 0], ["K", "1g", 0, 0.5, 0.5], ["Co", "1d", 0.5, 0, 0.5], ["F", "1c", 0, 0, 0.5], ["F", "4v", 0.5, 0.2252, 0.2717]], "relaxed_in": "r²SCAN+U (U = 2.3 eV on Co)", "starting_structure": "a calculated one, made by putting other elements into a structure from the Materials Project or the Crystallography Open Database and relaxing it with the learned potential PET-OMat"}, "ground_state": {"method": "r²SCAN+U", "program": "our DFT code", "energy_above_hull_meV_per_atom": 27, "magnetic_order": "antiferromagnetic"}, "notes_on_the_results": {"notes": ["The basins leave out 8% of the cell, where the density is under 0.001 electrons per bohr³.", "The remaining notes are on the crystal's structure and ground state.", "The crystal's structure is within 0.1 Å of space group P4/mmm.", "The crystal's relaxation began in space group P4/mmm with 8 atoms in the primitive cell, and didn't keep that symmetry.", "The crystal lies 27 meV per atom above another structure of this formula, one built by analogy with a form of K₂FeF₅, in space group C2/m."]}, "run_times": {"this_property": ["Our DFT code, r²SCAN+U single point with Bader charges (16 atoms, 192 k-points, spin-polarised): 40 s on 16 vCPUs (Intel Xeon)."]}}